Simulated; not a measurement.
{"formula": "SrSn3Te4", "space_group": "P4/mmm", "property": "infrared spectrum", "method": {"name": "r²SCAN+rVV10, from the harmonic vibrations at Γ and the Born charges, with the response to a field in r²SCAN", "program": "dft", "known_error": "In our tests of r²SCAN on 200 measured infrared and Raman lines of 41 crystals, half of the frequencies were within 1.6% and nine in ten within 7%, soft ones worst, but no intensity was compared with a measurement."}, "notes": ["By symmetry, the optical modes are 2A1g + 2Eg, seen in Raman spectra alone; and 5A2u + 5Eu, seen in infrared spectra alone.", "Only a few kinds of bond are examined in naming a mode's motion, so it may also stretch others.", "The lines are at their harmonic, transverse frequencies, and a negative one is imaginary. Stability away from Γ wasn't calculated. Intensities are areas, averaged over directions and for a mole of the formula as it's written. A relative one has the largest as 100, and is null where symmetry forbids the line. Brackets give the direction of the field that is absorbed. Only the main shares of the kinetic energy are given.", "The remaining notes are on the crystal's structure and ground state.", "The ground state's two gaps alone don't show whether spin–orbit coupling has inverted the bands.", "With spin–orbit coupling a gap in r²SCAN+rVV10 is usually too narrow, unless the bands are inverted, so it needn't be nearer the real one than the gap without."], "caution": "Some of these results are doubtful; see the notes after them.", "values": {"infrared_active_lines": 10, "strongest_line_cm-1": null, "as_calculated_for_the_unstable_structure": {"strongest_line_cm-1": null, "its_intensity_km_per_mol": null, "total_intensity_km_per_mol": 6703, "highest_polar_longitudinal_frequency_cm-1": 160, "lines": [{"frequency_cm-1": -49, "symmetry": "Eu (⊥ c)", "relative_intensity": 100, "raman_active": false, "kinetic_energy": "Sn 56%, Te 44%"}, {"frequency_cm-1": -41, "symmetry": "A2u (∥ c)", "relative_intensity": 27, "raman_active": false, "kinetic_energy": "Sn 64%, Te 36%"}, {"frequency_cm-1": -23, "symmetry": "Eg", "relative_intensity": null, "raman_active": true, "kinetic_energy": "Sn 68%, Te 32%"}, {"frequency_cm-1": 22, "symmetry": "Eu (⊥ c)", "relative_intensity": 4, "raman_active": false, "kinetic_energy": "Sn 95%"}, {"frequency_cm-1": 32, "symmetry": "Eu (⊥ c)", "relative_intensity": 0, "raman_active": false, "kinetic_energy": "Te 59%, Sr 31%"}, {"frequency_cm-1": 32, "symmetry": "Eg", "relative_intensity": null, "raman_active": true, "kinetic_energy": "Te 68%, Sn 32%"}, {"frequency_cm-1": 50, "symmetry": "Eu (⊥ c)", "relative_intensity": 0, "raman_active": false, "kinetic_energy": "Te 99%"}, {"frequency_cm-1": 54, "symmetry": "A2u (∥ c)", "relative_intensity": 1, "raman_active": false, "kinetic_energy": "Te 56%, Sn 32%"}, {"frequency_cm-1": 82, "symmetry": "A1g", "relative_intensity": null, "raman_active": true, "kinetic_energy": "Sn 78%, Te 22%"}, {"frequency_cm-1": 85, "symmetry": "A2u (∥ c)", "relative_intensity": 0, "raman_active": false, "kinetic_energy": "Te 76%, Sn 18%"}, {"frequency_cm-1": 109, "symmetry": "A2u (∥ c)", "relative_intensity": 5, "raman_active": false, "kinetic_energy": "Te 53%, Sn 46%"}, {"frequency_cm-1": 116, "symmetry": "A1g", "relative_intensity": null, "raman_active": true, "kinetic_energy": "Te 78%, Sn 22%"}, {"frequency_cm-1": 120, "symmetry": "A2u (∥ c)", "relative_intensity": 3, "raman_active": false, "kinetic_energy": "Sr 72%, Te 26%", "motion": "stretches Sr–Te"}, {"frequency_cm-1": 157, "symmetry": "Eu (⊥ c)", "relative_intensity": 4, "raman_active": false, "kinetic_energy": "Sr 58%, Te 42%", "motion": "stretches Sr–Te"}]}}, "structure": {"cell": {"a": 4.54, "c": 12.906}, "sites": [["Sr", "1a", 0, 0, 0], ["Sn", "1b", 0, 0, 0.5], ["Sn", "2h", 0.5, 0.5, 0.2534], ["Te", "1c", 0.5, 0.5, 0], ["Te", "1d", 0.5, 0.5, 0.5], ["Te", "2g", 0, 0, 0.2566]], "relaxed_in": "r²SCAN+rVV10", "starting_structure": "a calculated one, made by putting other elements into a structure from the Materials Project or the Crystallography Open Database and relaxing it with the learned potential PET-OMat"}, "ground_state": {"method": "r²SCAN+rVV10", "program": "dft", "energy_above_hull_meV_per_atom": 28, "magnetic_order": "none"}, "notes_on_the_results": {"notes": ["The mode at 49i cm⁻¹ would give the strongest line if its frequency were real. No line or strength counts as a value, since the structure is unstable.", "The Born charges, as means over directions and each element's atoms, are 2.08 for Sr, 6.68 for Sn and −5.53 for Te. A line's dipole needn't follow from the mean Born charges, since their principal values run from 3.67 to 7.34 for Sn and from −7.22 to −2.16 for Te.", "An imaginary frequency means that in r²SCAN+rVV10 the crystal would distort along that vibration. Moving the atoms along the vibration at 49i cm⁻¹ would lower the space group to Amm2 or Pmm2, or further, depending on how its components are combined.", "Spin–orbit coupling more than halves the gap in r²SCAN+rVV10, so these values, which leave it out, may be far off.", "The remaining notes are on the crystal's structure and ground state.", "In r²SCAN+rVV10, a gap as narrow as this crystal's is often half the real one, or less."]}, "run_times": {"this_property": ["r²SCAN+rVV10 finite-difference Γ-point phonons with their ground state (8 atoms, 128 k-points): 2.0 min on 4 vCPUs (Intel Xeon 6975P-C).", "r²SCAN DFPT permittivity and Born charges with their ground state (8 atoms, 128 k-points, 432-point k-mesh for the density and further k-points of its own for the field's response): 13 min on 4 vCPUs (Intel Xeon 6975P-C).", "Together these used 58 vCPU-minutes."]}}